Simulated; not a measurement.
{"fragment": "CHCOH", "formula": "C2H2O", "face": "Ni(111)", "about": "Part of a network of reactions for the thermal atomic layer deposition of Ni on itself. The slab was cut from the crystal at rev-vdW-DF2's lattice (a = 3.497 Å), and is 6.1 Å thick, with its lowest 50% of atoms held. It's a magnet in rev-vdW-DF2, with up to 0.7 μB on an atom, and the learned potentials that proposed its structures take no spin. In rev-vdW-DF2's tests of this slab with Cl, CO and an adatom, a finer k-mesh than the energies' moved an energy of adsorption by up to 0.01 eV (0.8%), a wider cell (where the site was the same) by 0.007 eV (0.4%), and more held layers by 0.01 eV (0.6%), where the percentages are of those energies' mean size. r²SCAN+rVV10 makes the clean slab a stronger magnet than rev-vdW-DF2 does (0.81 μB an atom against 0.65), and can stand apart on it: counted from CH₄ and H₂, it puts a C atom 0.48 eV higher, against at most 0.13 on the pure metals without spin.", "method": "Plane-wave PAW DFT. rev-vdW-DF2 made the structures and vibrations, from starts that learned potentials proposed, and r²SCAN+rVV10, optB88-vdW and RPBE are single points on those structures. optB88-vdW is close kin to rev-vdW-DF2, so their agreement shows little, and RPBE has no dispersion, so it binds large fragments too weakly. A star marks what is adsorbed. Each fragment is alone in its cell on a clean face, where a film that grows is crowded and rough. Energies are electronic, with no zero-point energy unless they say so. The slab is Ni64, with its lowest 32 atoms held, in a cell of 0.85 nm² by 22.5 Å, with a dipole correction. Its k-mesh is 2×2 shifted for structures and 3×3 shifted for energies, which are extrapolated from a Gaussian smearing of 0.2 eV. Each energy had a search for lower electronic states. rev-vdW-DF2's also tested for a magnet, and the other methods have spin only where it found one. Free molecules and solids were relaxed in rev-vdW-DF2 too, in cells and meshes of their own, and each method has one cutoff for them and the slab. Atoms count as bonded within 1.22 times the sum of their covalent radii plus 0.1 Å, and hollows of different stacking aren't told apart. Wavenumbers are with the slab held still, so by the reduced mass the stretch of a bond to one of its atoms is too low, by up to about half where that atom is much the lighter.", "search": "The learned potential PET-MAD relaxed 112 starts, which were made by docking it at random sites. It then tried 64 changes to the lowest. Another learned potential relaxed 144 more starts. DFT relaxed 2 of the proposed structures.", "known_errors": ["Against 9 binding energies of H, O and small molecules on Ru, Rh and Ir, derived from measurements, the mean absolute error was 0.33 eV (29% of the mean size) in rev-vdW-DF2, 0.49 (43%) in r²SCAN+rVV10, 0.33 (29%) in optB88-vdW and 0.29 (25%) in RPBE. In rev-vdW-DF2, all of them were too strong. RPBE's error is mostly that of NH₃ and two alkanes, which it binds too weakly or not at all. In rev-vdW-DF2, 7 differences between them of over 0.2 eV (0.61 on average) were 25% off, and 100% had the right sign. So rev-vdW-DF2 missed our pass mark (0.2 eV and 25%, with differences under 50% off and 85% right in sign). Trends between faces are barely tested. No measured case had a halogen, a precursor or a large ligand, or was on Mo or a compound.", "A random 75 early fragments were searched again, about three times as hard and from another seed. In rev-vdW-DF2 that found a state over 0.1 eV lower (3% of a mean formation energy) in 6 of them, by at most 0.8 eV. The larger ones among them had had about 50 to 65 starts on PET-MAD, where later ones have 112."], "adsorption_energy_eV": {"reaction": "CHCOH(g) → CHCOH*", "rev-vdW-DF2": -3.28, "r²SCAN+rVV10": -3.45, "optB88-vdW": -3.14, "RPBE": -2.34, "range": "1.11 eV, 36% of their mean size (0.31 eV without RPBE)", "signs": "agree"}, "formation_energy_eV": {"reaction": "2 CH4(g) + H2O(g) → CHCOH* + 4 H2(g)", "rev-vdW-DF2": 2.22, "r²SCAN+rVV10": 2.54, "optB88-vdW": 2.3, "RPBE": 3.3, "range": "1.08 eV, 42% of their mean size (0.32 eV without RPBE)", "signs": "agree"}, "desorption": {"about": "Whole, by detailed balance with an ideal gas, assuming that every collision sticks with no barrier, on 15 sites a nm². It may react sooner. The adsorbate's atoms vibrate harmonically on a rigid slab, with imaginary modes and those under 50 cm⁻¹ raised to that, which understates the entropy of what is loosely bound.", "°C": [200, 300, 400], "rev-vdW-DF2_zero_point_change_on_adsorbing_eV": 0.06, "free_energy_of_adsorption_at_10_Pa_eV": {"rev-vdW-DF2": [-1.92, -1.65, -1.37], "r²SCAN+rVV10": [-2.09, -1.82, -1.54], "optB88-vdW": [-1.78, -1.5, -1.23], "RPBE": [-0.98, -0.7, -0.43]}, "log10_rate_constant_per_s": {"rev-vdW-DF2": [-16.4, -10.4, -6.2], "r²SCAN+rVV10": [-18.2, -11.9, -7.5], "optB88-vdW": [-14.8, -9.1, -5.2], "RPBE": [-6.3, -2.1, 0.8], "range": [11.9, 9.8, 8.3], "range_without_RPBE": [3.4, 2.8, 2.3]}}, "in_rev-vdW-DF2": {"bonded": "C to 3 Ni (×2)", "bonds_to_the_slab_Å": {"C1–Ni(s)": [1.96, 1.99, 1.99], "C3–Ni(s)": [1.95, 2.07, 2.07]}, "own_bonds_Å": {"C1–H2": 1.1, "C1–C3": 1.42, "C3–O4": 1.36, "O4–H5": 0.98}, "bader_charge_e": -0.53, "bader_charges_e": {"C1": -0.39, "H2": 0.09, "C3": 0.27, "O4": -1.05, "H5": 0.56}, "work_function_eV": {"clean": 5.33, "with_it": 5.08}, "d_band_centre_of_the_bonded_atoms_when_clean_eV": -1.46, "moment_of_the_cell_μB": {"clean": 41.45, "with_it": 39.85}, "largest_move_of_a_slab_atom_Å": 0.12, "wavenumbers_cm-1": "81 177 242 303 394 399 469 592 762 942 1035 1178 1293 2963 3557", "poses_and_their_eV_above_it_on_the_structures_mesh": [["C to 3 Ni (×2)", 0.0], ["C to 3 Ni (×2)", 0.17]], "structure_Å": "C1 0.00 0.00 1.38; H2 -0.50 0.29 2.32; C3 1.22 -0.71 1.46; O4 1.72 -1.00 2.70; H5 2.56 -1.49 2.60; Ni(s) -0.09 -1.49 0.07; Ni(s) -1.25 0.72 0.06; Ni(s) 1.25 0.82 0.07; Ni(s) 2.39 -1.38 0.06"}, "run_times": ["a search for a fragment's poses with the learned potential PET-MAD (69 atoms): 499 s on 16 vCPUs (Intel Xeon).", "relaxations with a learned potential, and not DFT (69 atoms): 18 s on one shared H100.", "rev-vdW-DF2 relaxation of a slab, 3 runs (64 to 69 atoms): 78 to 403 s each on 16 vCPUs (AMD EPYC, Intel Xeon).", "rev-vdW-DF2 single point on a slab, with a search for lower electronic states, 3 runs (64 to 69 atoms): 145 to 316 s each on 16 vCPUs (AMD EPYC, Intel Xeon).", "r²SCAN+rVV10 single point on a slab, with a search for lower electronic states, 2 runs (64 to 69 atoms): 486 to 550 s each on 16 vCPUs (AMD EPYC, Intel Xeon).", "optB88-vdW single point on a slab, with a search for lower electronic states, 2 runs (64 to 69 atoms): 135 to 158 s each on 16 vCPUs (AMD EPYC).", "RPBE single point on a slab, with a search for lower electronic states, 2 runs (64 to 69 atoms): 280 to 316 s each on 16 vCPUs (Intel Xeon).", "rev-vdW-DF2 force constants of an adsorbate by finite differences in the DFT code (69 atoms): 1,256 s on 16 vCPUs (Intel Xeon)."]}